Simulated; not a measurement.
{"formula": "C2H6Br2S", "space_group": "P2_1/c", "property": "refractive index and optical absorption", "method": {"name": "r²SCAN+rVV10 by independent particles, moved to HSE06's gap, without excitons, local fields, phonons or spin–orbit coupling", "program": "dft", "known_error": "In our tests on three crystals of molecules or rare-gas atoms the refractive index was 6 to 9% too high, partly because their relaxed cells are denser than the measured ones."}, "notes": ["Local fields, which are strong in a molecule or a molecular ion, would lower the index most along its bonds, and can halve the birefringence.", "The onsets rest on HSE06's gap, which is too narrow in such crystals, and leave out excitons, which lower a real edge and so take back much of that error, or reverse it. In our two tests, that gap lay 0.3 and 0.4 eV above the measured edge of absorption.", "Coordinates of k are in the reciprocal axes of the conventional cell.", "The remaining notes are on the crystal's structure and ground state.", "In a crystal of molecules, the gap in r²SCAN+rVV10 was typically 35 to 45% narrower than by G₀W₀ in our tests."], "caution": "Some of these results are doubtful; see the notes after them.", "structure": {"cell": {"a": 7.272, "b": 7.333, "c": 11.226, "beta": 92.96}, "sites": [["C", "4e", 0.1308, 0.2266, 0.4241], ["C", "4e", 0.2861, 0.06, 0.1046], ["H", "4e", 0.0149, 0.2214, 0.4818], ["H", "4e", 0.1207, 0.1556, 0.8647], ["H", "4e", 0.1402, 0.1012, 0.3727], ["H", "4e", 0.1546, 0.085, 0.1441], ["H", "4e", 0.279, 0.5601, 0.547], ["H", "4e", 0.3971, 0.0457, 0.1727], ["S", "4e", 0.3411, 0.2489, 0.5133], ["Br", "4e", 0.2214, 0.7287, 0.3232], ["Br", "4e", 0.2964, 0.0163, 0.6534]], "relaxed_in": "r²SCAN+rVV10", "starting_structure": "a calculated one from the Materials Project"}, "values": {"refractive_index_at_long_wavelengths": 2.02, "electronic_permittivity": 4.09, "refractive_index_at_589_nm": 2.15, "refractive_index_at_589_nm_by_polarisation": {"nearly perpendicular to the bc plane": 1.73, "at 9° from c": 2.33, "along b": 2.34}, "birefringence_at_long_wavelengths": 0.461, "birefringence_at_589_nm": 0.604, "abbe_number": 9.5, "onset_of_direct_absorption_at_1_per_μm_eV": 3.53, "onset_above_band_gap_eV": 0.01, "onset_of_direct_absorption_at_10_per_μm_eV": 3.63, "direct_absorption_at_589_nm_per_μm": 0, "efficiency_of_an_ideal_solar_cell_0.5_μm_thick_by_direct_absorption_percent": 1.1}, "ground_state": {"method": "r²SCAN+rVV10", "program": "dft", "energy_above_hull_meV_per_atom": 17, "magnetic_order": "none"}, "notes_on_the_results": {"notes": ["Every transition is moved up by 0.78 eV, which makes the least direct gap 3.53 eV, as in HSE06. That is also its band gap, to within 0.02 eV.", "The transition across r²SCAN+rVV10's least direct gap, at a point near k = (0.4, 0.4, 0.01), is weak: its Kane energy 2|p|²/m is 0.28 eV, as a mean over polarisations. The first transition at that point whose mean Kane energy is 1 eV or more lies 0.30 eV higher.", "The polarisations' onsets lie close together: their spread, from where one reaches 1 per μm to where all do, is 0.07 eV.", "Up to 11 eV, the mean ε₂, smoothed by 0.1 eV, has peaks of 14 at 4.3 eV, 0.47 at 5.1 eV, 1.3 at 6.5 eV and 2.0 at 7.7 eV.", "Spin–orbit coupling, which is left out, narrows the band gap by 0.06 eV, and may move the onsets by as much."]}, "run_times": {"this_property": ["HSE06 single point with band energies (44 atoms, 18 k-points, bands at 7 k-points): 27 s on 32 vCPUs (AMD EPYC).", "r²SCAN+rVV10 single point with independent-particle optics (44 atoms, 36 k-points, 18-point k-mesh for the optics, 197 bands, k·p interpolation between the k-points): 29 s on 16 vCPUs (AMD EPYC).", "r²SCAN+rVV10 single point with independent-particle optics (44 atoms, 36 k-points, 1 k-point for the optics, 68 empty bands): 21 s on 16 vCPUs (AMD EPYC).", "Together these used 28 vCPU-minutes."]}}